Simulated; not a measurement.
{"formula": "RbTb2Ag3Te5", "space_group": "Cmcm", "property": "effective masses", "method": {"name": "r²SCAN+rVV10 without spin–orbit coupling or phonons, as the bare bands' conductivity masses, averaged over each edge's carriers at 300 K", "program": "Our DFT code and BoltzTraP2 26.3.1", "known_error": "We have no test with 4f electrons in the core, and in our tests against HSE06 with spin–orbit coupling, r²SCAN's mean masses were 8% off for the electrons of 12 semiconductors and 13% off for the holes of nine, which were mostly too light."}, "notes": ["A carrier's mass is the harmonic mean over directions.", "The distance to the next band is the least at one k-point, among the states within 0.1 eV of the edge.", "Spin–orbit coupling on its heavy atoms can change the masses markedly.", "Real 4f levels, which are left out, can lie within the gap, and then take the place of a band edge.", "Coordinates of k are in the reciprocal axes of the conventional cell.", "The remaining notes are on the crystal's structure and ground state.", "Tb is calculated as trivalent, with its 4f electrons held in the core, so their moment and levels are left out. Its PAW file is pslibrary's, regenerated with an added f projector that was set by agreement with VASP.", "r²SCAN+rVV10 puts Cu's and Ag's filled d levels too high, so such a compound's gap is typically 0.6 to 1.1 eV too narrow, and can close.", "With spin–orbit coupling a gap in r²SCAN+rVV10 is usually too narrow, so it needn't be nearer the real one than the gap without.", "The ground state's values with spin–orbit coupling are our DFT code's without it, plus the changes that VASP finds in r²SCAN, since our DFT code can't add it with our PAW files that hold 4f electrons in the core."], "caution": "The crystal's structure or ground state is in some doubt; see the notes after the results.", "structure": {"cell": {"a": 4.531, "b": 15.961, "c": 18.348}, "sites": [["Rb", "4c", 0, 0.0566, 0.25], ["Ag", "4c", 0, 0.3351, 0.25], ["Ag", "8f", 0, 0.4154, 0.5286], ["Tb", "8f", 0, 0.1909, 0.5948], ["Te", "4c", 0, 0.7365, 0.25], ["Te", "8f", 0, 0.1746, 0.0728], ["Te", "8f", 0, 0.4397, 0.1234]], "relaxed_in": "r²SCAN+rVV10", "starting_structure": "a measured one from the Crystallography Open Database"}, "values": {"electron_mass_mₑ": 0.51, "electron_masses_by_direction_mₑ": {"along a": 0.23, "along c": 1.2, "along b": 1.4}, "electron_density_of_states_mass_mₑ": 0.64, "effective_density_of_conduction_states_at_300_K_per_cm3": 1.3e+19, "conduction_bottom_at": "zone-boundary point k = (0, 1, 0)", "distance_to_the_next_conduction_band_eV": 0.01, "hole_mass_mₑ": 0.37, "hole_masses_by_direction_mₑ": {"along a": 0.17, "along c": 0.58, "along b": 1.6}, "hole_density_of_states_mass_mₑ": 0.5, "effective_density_of_valence_states_at_300_K_per_cm3": 8.7e+18, "valence_top_at": "Γ", "distance_to_the_next_valence_band_eV": 0.11}, "ground_state": {"method": "r²SCAN+rVV10", "program": "our DFT code", "energy_above_hull_meV_per_atom": 0, "magnetic_order_without_4f_moments": "none"}, "notes_on_the_results": {"notes": ["The remaining notes are on the crystal's structure and ground state.", "The ground state's band edges weren't searched for again with spin–orbit coupling, so its gap with that may be too wide."]}, "run_times": {"this_property": ["Our DFT code, r²SCAN+rVV10 single point with band energies, 6 runs (22 atoms, 20 k-points): from 26 s (bands at 28 k-points) to 84 s (bands at 320 k-points) on 16 vCPUs (AMD EPYC), summing to 6.1 min.", "BoltzTraP2, band interpolation and Boltzmann transport (22 atoms, 8 bands, 638 irreducible k-points): 16 s on 4 vCPUs (Intel Xeon).", "Together these used 99 vCPU-minutes."]}}